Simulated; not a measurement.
{"formula": "NH4NbO(C2O4)2·4H2O", "space_group": "P2_1/m", "property": "spin–orbit splittings at the band edges", "method": {"name": "r²SCAN with spin–orbit coupling", "program": "dft", "known_error": "In our tests on 11 semiconductors with no atom heavier than tellurium, r²SCAN's split-off energies were typically 5% under the measured ones (in Carrier and Wei, arXiv:cond-mat/0403409), while its gaps are usually too narrow, and its spin splittings have had only one test against measurement (Sakano et al., arXiv:1205.3005)."}, "notes": ["The bands, and so the gap, were made self-consistent with spin–orbit coupling, with no atom moved.", "The crystal has an inversion, which with time reversal keeps every level twofold, so no band's spins are split.", "Coordinates of k are in the reciprocal axes of the conventional cell.", "The remaining notes are on the crystal's structure and ground state.", "In a wide-gap oxide of Ti, V, Nb, Ta, Mo or W, the gap in r²SCAN+rVV10 is typically 0 to 15% below the measured edge of absorption, by our tests."], "values": {"r²SCAN_gap_without_the_coupling_eV": 3.89, "r²SCAN_gap_with_the_coupling_eV": 3.89, "valence_top_at": "near k = (0.5, 0, −0.17)", "conduction_bottom_at": "near k = (0.35, 0.02, −0.33)", "valence_spin_splitting_meV": 0, "valence_spin_splitting_coefficient_α_eV_Å": 0, "conduction_spin_splitting_meV": 0, "conduction_spin_splitting_coefficient_α_eV_Å": 0}, "structure": {"cell": {"a": 6.158, "b": 11.669, "c": 7.785, "beta": 100.98}, "sites": [["N", "2e", 0.0435, 0.25, 0.3588], ["H", "2e", 0.009, 0.25, 0.225], ["H", "2e", 0.9017, 0.25, 0.4095], ["H", "4f", 0.0682, 0.1808, 0.8869], ["H", "4f", 0.1357, 0.1785, 0.4035], ["H", "4f", 0.1728, 0.0333, 0.7214], ["H", "4f", 0.2187, -0.0037, 0.917], ["H", "4f", 0.4989, 0.6827, 0.9144], ["Nb", "2e", 0.6203, 0.25, 0.7764], ["C", "4f", 0.2768, 0.5366, 0.4019], ["C", "4f", 0.34, 0.0045, 0.232], ["O", "2e", 0.3447, 0.25, 0.6878], ["O", "2e", 0.5759, 0.25, 0.0442], ["O", "2e", 0.9897, 0.25, 0.9161], ["O", "4f", 0.1154, 0.0381, 0.83], ["O", "4f", 0.2386, 0.0331, 0.5105], ["O", "4f", 0.2727, 0.6459, 0.4152], ["O", "4f", 0.3605, 0.1066, 0.2039], ["O", "4f", 0.3686, 0.5784, 0.1289]], "relaxed_in": "r²SCAN+rVV10", "starting_structure": "a measured one from the Crystallography Open Database"}, "ground_state": {"method": "r²SCAN+rVV10", "program": "dft", "energy_above_hull_meV_per_atom": 43, "magnetic_order": "none"}, "notes_on_the_results": {"notes": ["Without the coupling, neither edge is a threefold level that lies clear of the other bands, so no split-off energy is given.", "The remaining notes are on the crystal's structure and ground state.", "Its volume ends 5% smaller than in the measured structure from which it began. The calculation leaves out thermal and zero-point expansion."]}, "run_times": {"this_property": ["r²SCAN single point, 2 runs (62 atoms): 8 s (24 k-points) and 16 s (90 k-points) on 16 vCPUs (Intel Xeon).", "r²SCAN single point with band energies, 2 runs (62 atoms, 24 k-points): 26 s (bands at 76 k-points) and 26 s (bands at 49 k-points) on 16 vCPUs (Intel Xeon).", "r²SCAN+SOC single point with band energies (62 atoms, 24 k-points, with a search for the band edges over many further k-points): 55 s on 16 vCPUs (Intel Xeon).", "Together these used 35 vCPU-minutes."]}}